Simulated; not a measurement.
{"formula": "LuVO4", "space_group": "I4_1/amd", "property": "the electronic and static permittivities, Born charges and optical vibrations at Γ", "method": {"name": "the dielectric response, starting from the crystal as relaxed in r²SCANh", "program": "our DFT code", "run_in": "r²SCANh", "as_run": ["Our DFT code calculated the response to a field and the vibrations at Γ by perturbation theory in r²SCANh, for the relaxed crystal. The force constants come from a coarser k-mesh than usual, and are corrected by the change that r²SCAN shows between the two."], "by_quantity": ["birefringence: r²SCANh, of the electrons alone, at long wavelengths; in size", "refractive index: r²SCANh, of the electrons alone, at long wavelengths"], "in_general": "Perturbation theory gives the electronic permittivity and, except in most magnets, the Born charges. Where it can't take the ground state's functional, another stands in. Harmonic vibrations give the ions' part. Against measurements, r²SCAN's electronic permittivity was typically 5% off (HSE06's 2%), at worst 31% high or 66% low, and the top frequency 3%. Across 120 crystals, r²SCAN's static permittivity was typically 4% off below 20, and 21% above. Our DFT code gives the electrons' response and force constants. A repeat uses VASP. Our own scripts take slopes where runs give only forces or Berry phases, impose symmetry and sum rules, find the modes, and apply Gonze and Lee's formulas."}, "notes": ["Our DFT code calculated the response to a field and the vibrations at Γ by perturbation theory in r²SCANh, for the relaxed crystal. The force constants come from a coarser k-mesh than usual, and are corrected by the change that r²SCAN shows between the two."], "values": {"electronic_permittivity": 3.94, "static_permittivity": 11.3, "refractive_index": 1.984, "birefringence": 0.169, "lowest_optical_vibration_at_Γ_in_cm⁻¹": 100, "highest_vibration_at_Γ_without_the_longitudinal_shift_in_cm⁻¹": 942, "highest_vibration_at_Γ_with_the_longitudinal_shift_in_cm⁻¹": 992}, "structure": {"origin_choice": 2, "cell": {"a": 7.008, "c": 6.205}, "sites": [["Lu", "4a", 0, 0.75, 0.125], ["V", "4b", 0, 0.25, 0.375], ["O", "16h", 0, 0.0637, 0.2001]], "relaxed_in": "r²SCANh", "starting_structure": "a measured one from the Crystallography Open Database"}, "notes_on_the_results": {"notes": ["Electronic permittivity ε∞, with the ions held: 3.71 in the plane of a and b and 4.39 along c, with a mean of 3.94. Well below the gap and above the vibrations, the mean gives a refractive index of 1.984, and the birefringence is 0.169, with the higher index for a field along c.", "Born charges in e, as means over directions: Lu +4.30, V +3.97 (principal values +3.52, +3.52 and +4.86), O −2.07 (principal values −3.91, −1.47 and −0.82).", "Static permittivity, with the ions free and the cell held: 9.16 in the plane of a and b and 15.7 along c, with a mean of 11.3. Of the 7.39 that the ions add to the mean, 3.17 comes from the vibration at 192 cm⁻¹ (kinetic energy 50% O, 37% Lu and 12% V), 2.18 from that at 183 cm⁻¹ (35% O, 34% Lu and 31% V) and 0.98 from that at 809 cm⁻¹ (68% O and 32% V). The polar vibrations' mean frequency, weighted by what each adds and taken over inverse squares, is 215 cm⁻¹.", "Optical vibrations at Γ, without the longitudinal shift, run from 100 to 942 cm⁻¹, and number 33. The lowest one's kinetic energy is 100% O, and the highest one's 100% O. With the field that a long polar wave brings, the highest frequency in any direction is 992 cm⁻¹, and that vibration's kinetic energy is 66% O and 34% V."]}, "run_times": {"this_calculation": ["Our DFT code, r²SCANh DFPT Γ-point phonons with their ground state (12 atoms, 32 k-points): 5.0 min on 16 vCPUs (AMD EPYC).", "Our DFT code, r²SCAN DFPT Γ-point phonons with their ground state (12 atoms, 32 k-points): 29 s on 4 vCPUs (AMD EPYC).", "Our DFT code, r²SCAN DFPT Γ-point phonons with their ground state (12 atoms, 4×4×4 k-mesh): 10 s on 16 vCPUs (AMD EPYC).", "Our DFT code, r²SCANh single point (12 atoms, 3×3×3 k-mesh): 11 s on 16 vCPUs (Intel Xeon).", "Our DFT code, r²SCANh DFPT permittivity and Born charges with their ground state (12 atoms, 3×3×3 k-mesh): 99 s on 16 vCPUs (AMD EPYC).", "Together these used 1.9 vCPU-hours."]}}